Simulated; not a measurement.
{"formula": "SiSe", "space_group": "Cmc2_1", "property": "Bader charges", "method": {"name": "r²SCAN+rVV10, with Bader's analysis of the density", "program": "our DFT code", "known_error": "In our tests on over 100 crystals, our DFT code's and VASP's mean charges of an element differed by 0.01 e in the median, and by about 0.3 e at most, in perchlorates, where our DFT code's match a calculation with all the electrons."}, "notes": ["A Bader charge is not an oxidation state: in a salt it's usually smaller, and in an alloy it also counts how the atoms share the space.", "Our own script averages the atoms' charges, and gives any maximum of the density on a bond between two like atoms of a non-metal or metalloid to those atoms."], "caution": "The crystal's structure or ground state is in some doubt; see the notes after the results.", "values": {"mean_charges_e": {"Si": 1.09, "Se": -1.09}, "mean_basin_volumes_Å3": {"Si": 14.4, "Se": 34.3}}, "structure": {"cell": {"a": 3.506, "b": 14.032, "c": 3.967}, "sites": [["Si", "4a", 0, 0.0457, 0], ["Se", "4a", 0, 0.3493, 0.4433]], "relaxed_in": "r²SCAN+rVV10", "starting_structure": "a calculated one from the Alexandria database"}, "ground_state": {"method": "r²SCAN+rVV10", "program": "our DFT code", "energy_above_hull_meV_per_atom": 47, "magnetic_order": "none"}, "notes_on_the_results": {"notes": ["The remaining notes are on the crystal's structure and ground state.", "At its size, the gap in r²SCAN+rVV10 is typically 20 to 40% too narrow, by our tests, and can be under half the real one."]}, "run_times": {"this_property": ["Our DFT code, r²SCAN+rVV10 single point with Bader charges (4 atoms, 450 k-points): 14 s on 4 vCPUs (AMD EPYC)."]}}